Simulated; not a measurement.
{"formula": "K2NaAgSe2", "space_group": "Ibam", "property": "Bader charges", "method": {"name": "r²SCAN+rVV10, with Bader's analysis of the density", "program": "our DFT code", "known_error": "In our tests on over 100 crystals, our DFT code's and VASP's mean charges of an element differed by 0.01 e in the median, and by about 0.3 e at most, in perchlorates, where our DFT code's match a calculation with all the electrons."}, "notes": ["A Bader charge is not an oxidation state: in a salt it's usually smaller, and in an alloy it also counts how the atoms share the space.", "Our own script averages the atoms' charges, and gives any maximum of the density on a bond between two like atoms of a non-metal or metalloid to those atoms.", "The remaining notes are on the crystal's structure and ground state.", "r²SCAN+rVV10 puts Cu's and Ag's filled d levels too high, so such a compound's gap is typically 0.6 to 1.1 eV too narrow, and can close."], "values": {"mean_charges_e": {"K": 0.78, "Na": 0.81, "Ag": 0.18, "Se": -1.27}, "mean_basin_volumes_Å3": {"K": 22.6, "Na": 9.4, "Ag": 22.1, "Se": 41.5}}, "structure": {"cell": {"a": 6.501, "b": 15.217, "c": 6.459}, "sites": [["K", "8j", 0.2411, 0.3279, 0], ["Na", "4a", 0, 0, 0.25], ["Ag", "4b", 0.5, 0, 0.25], ["Se", "8j", 0.2425, 0.6095, 0]], "relaxed_in": "r²SCAN+rVV10", "starting_structure": "a calculated one from the Alexandria database"}, "ground_state": {"method": "r²SCAN+rVV10", "program": "our DFT code", "energy_above_hull_meV_per_atom": 10, "magnetic_order": "none"}, "run_times": {"this_property": ["Our DFT code, r²SCAN+rVV10 single point with Bader charges (12 atoms, 120 k-points): 45 s on 4 vCPUs (Intel Xeon)."]}}